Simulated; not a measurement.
{"material": "TaSi₂ on 4H-SiC(0001)", "family": "contacts to silicon carbide", "design": {"semiconductor": "4H-SiC", "face": "(0001)", "contact": "TaSi2"}, "name": "TaSi₂ on 4H-SiC(0001)", "semiconductor": "4H-SiC", "semiconductor_face": "(0001)", "contact": "TaSi2", "contact_structure": "CrSi₂ type", "contact_space_group": "P6_222", "spin": "none, so any magnetic order is left out", "terminating_element": null, "segregated_element": null, "method": "Periodic cells of alternating semiconductor and contact, each with two interfaces and its own orientation of the contact, which takes the strain. The learned potential PET-MAD chose each cell's endings and arrangement. Our DFT code then relaxed all but the semiconductor's middle in r²SCAN (PAW, 480 eV). A barrier joins r²SCAN's Fermi level to the bulk's HSE06 band edges through the electrostatic potential in that middle, with spin–orbit coupling in the valence edge. It is the named face's, and the interface energy is the mean of that face's and the opposite one's. The interface energy is against the bulk semiconductor and the strained contact, whose strain energy is the learned potential's, at the chemical potentials given, and against the pure element for any added atoms. A relaxation has settled once its forces are under 0.12 eV/Å and the next step promises under 0.03 eV, or once they are under 0.35 eV/Å and two steps have gained under 0.03 eV.", "check_against_measurements": {"summary": "This method failed its comparison with measurements on such contacts. Against 8 published barriers of cleanly laid or reacted contacts on bare 6H-SiC, it was 0.39 eV off (root mean square), and 0.18 eV too high on average. Seven more, on oxygen-covered 3C-SiC, were 0.71 eV too low. Over all 15, the difference between two contacts was 0.51 eV off, which is worse than the 0.41 eV of predicting none, and had the right sign in only 12 of 23 pairs that differ by 0.2 eV or more. Most compounds, and interface energies, are unchecked. The calculated gaps are 0.11 to 0.14 eV under the measured ones in Hara's thesis (Kyoto University). So these values are this method's, and aren't known to be a real contact's.", "properties": {}}, "notes": ["on this polar face the barrier is rough, as the potential's slope in the semiconductor's middle is followed in a straight line to the face", "every interface is clean and at 0 K; the search lets the outer 3 to 4 Å of each crystal mix, which for a reactive metal can take up most or all of the contact, as that may be only 11 Å thick", "the search is short and can miss the lowest arrangement, and the barriers have no image lowering or band bending", "the k-mesh is shifted to leave out the zone's centre, so states at a band's very edge aren't sampled; a negative barrier means that the Fermi level lies in the band, and its size is rough", "VASP supplied the band edges' small steps from the k-mesh to the true extrema, and the spin–orbit shift", "the search could add or remove outer atoms, so the element that meets the contact needn't be the one that usually ends this face"], "electron_barrier_eV": 1.62, "hole_barrier_eV": 1.52, "hse06_band_gap_eV": 3.14, "interface_energy_J_per_m2": 2.59, "values_are": "means over the cells", "cells_without_a_result": 0, "barrier_standard_error_eV": 0.16, "barrier_standard_error_is": "from the 0.27 eV by which such a contact's cells usually scatter", "chemical_potentials_against_the_elements_eV": {"Si": -0.35, "C": -0.37, "Ta": -0.69}, "cells": [{"contact_face": "(0001)", "contact_strains_percent": [-1.7, -1.7], "area_angstrom2": 57.4, "formula": "C64Si105Ta19", "electron_barrier_eV": 1.68, "hole_barrier_eV": 1.46, "interface_energy_J_per_m2": 2.44, "rough_electron_barrier_at_the_opposite_face_eV": 1.71, "k_mesh": [4, 4, 1], "largest_force_eV_per_angstrom": 0.087, "relaxation_settled": true, "thickest_mixed_layer_angstrom": 0.0, "contact_atoms": 61, "contact_atoms_over_3.6_angstrom_from_the_semiconductors": 43, "structure_from_the_learned_potential": {"lattice_angstrom": [[-1.538, 7.991, 0.0], [-6.152, -5.327, 0.0], [-0.016, -0.925, 38.454]], "species": ["Si", "Si", "Ta", "Si", "Ta", "Si", "Si", "Si", "Ta", "Ta", "Si", "Si", "Si", "Si", "Si", "Si", "C", "C", "C", "C", "C", "C", "C", "Si", "Si", "Si", "Si", "Si", "Si", "Si", "C", "C", "C", "C", "C", "C", "C", "Si", "Si", "Si", "Si", "Si", "Si", "Si", "C", "C", "C", "C", "C", "C", "C", "Si", "Si", "Si", "Si", "Si", "Si", "Si", "C", "C", "C", "C", "C", "C", "C", "Si", "Si", "Si", "Si", "Si", "Si", "Si", "C", "C", "C", "C", "C", "C", "C", "Si", "Si", "Si", "Si", "Si", "Si", "Si", "C", "C", "C", "C", "C", "C", "C", "Si", "Si", "Si", "Si", "Si", "Si", "Si", "C", "C", "C", "C", "C", "C", "C", "Si", "Si", "Si", "Si", "Si", "Si", "Si", "C", "C", "C", "C", "C", "C", "C", "Si", "Si", "Si", "Si", "Si", "Si", "Si", "C", "C", "C", "C", "C", "C", "C", "Si", "Si", "Si", "Si", "Si", "Si", "Si", "C", "Si", "Si", "Si", "Si", "Ta", "Ta", "Ta", "Si", "Si", "Ta", "Si", "Si", "Si", "Si", "Ta", "Si", "Si", "Ta", "Ta", "Ta", "Ta", "Si", "Si", "Si", "Si", "Si", "Si", "Si", "Si", "Si", "Ta", "Ta", "Ta", "Si", "Si", "Si", "Ta", "Ta", "Ta", "Si", "Si", "Si", "Si", "Si", "Si"], "cartesian_positions_angstrom": [[-5.615, -3.63, -14.62], [-3.596, -1.668, -14.617], [-4.602, 3.63, -14.488], [-4.073, 0.96, -14.471], [-6.152, -0.94, -14.486], [-6.68, 1.725, -14.466], [-2.166, 2.698, -14.4], [-2.437, 5.321, -14.388], [-1.532, 0.015, -14.26], [-4.614, -2.655, -12.518], [-1.026, 2.514, -12.343], [-3.586, 5.477, -12.328], [-5.134, 2.576, -12.236], [-5.612, 0.128, -12.232], [-3.204, -0.326, -12.195], [-6.012, -5.015, -12.181], [-1.536, 2.654, -10.477], [-3.077, 5.322, -10.466], [-4.643, 2.661, -10.388], [-6.118, 0.01, -10.384], [-3.056, -0.013, -10.34], [-0.023, -0.003, -10.323], [-4.624, -2.66, -10.31], [-1.528, 4.441, -9.868], [-3.079, 1.778, -9.828], [-4.632, 4.442, -9.779], [-1.535, -0.9, -9.752], [-6.145, -3.539, -9.732], [-6.164, 1.77, -9.722], [-4.606, -0.909, -9.718], [-1.539, 4.437, -7.936], [-3.071, 1.779, -7.913], [-4.606, 4.434, -7.879], [-1.54, -0.907, -7.866], [-6.166, -3.55, -7.853], [-6.154, 1.775, -7.852], [-4.613, -0.881, -7.842], [-3.068, 3.549, -7.265], [-6.16, -1.77, -7.244], [-1.546, 0.881, -7.246], [-1.539, 6.201, -7.246], [-4.606, 0.896, -7.238], [-6.152, 3.555, -7.237], [-3.077, -1.786, -7.231], [-1.541, 0.884, -5.35], [-3.07, 3.55, -5.36], [-6.156, -1.773, -5.349], [-1.538, 6.209, -5.351], [-3.076, -1.78, -5.341], [-4.609, 0.892, -5.346], [-6.151, 3.553, -5.346], [-6.154, -3.552, -4.727], [-1.539, 4.438, -4.723], [-4.614, -0.887, -4.726], [-6.151, 1.775, -4.726], [-1.538, -0.891, -4.724], [-3.074, 1.777, -4.724], [-4.61, 4.436, -4.725], [-6.152, -3.552, -2.836], [-1.538, 4.44, -2.836], [-4.614, -0.888, -2.836], [-6.152, 1.776, -2.836], [-1.538, -0.888, -2.836], [-3.076, 1.776, -2.836], [-4.614, 4.44, -2.836], [-4.614, -2.664, -2.205], [-6.152, 0.0, -2.205], [-3.076, 0.0, -2.205], [-4.614, 2.664, -2.205], [0.0, 0.0, -2.205], [-1.538, 2.664, -2.205], [-3.076, 5.327, -2.205], [-4.614, -2.664, -0.312], [-6.152, 0.0, -0.312], [-3.076, 0.0, -0.312], [-4.614, 2.664, -0.312], [0.0, 0.0, -0.312], [-1.538, 2.664, -0.312], [-3.076, 5.327, -0.312], [-6.152, -3.552, 0.312], [-1.538, 4.44, 0.312], [-4.614, -0.888, 0.312], [-6.152, 1.776, 0.312], [-1.538, -0.888, 0.312], [-3.076, 1.776, 0.312], [-4.614, 4.44, 0.312], [-6.152, -3.552, 2.199], [-1.538, 4.44, 2.199], [-4.614, -0.888, 2.199], [-6.152, 1.776, 2.199], [-1.538, -0.888, 2.199], [-3.076, 1.776, 2.199], [-4.614, 4.44, 2.199], [-1.538, 0.888, 2.83], [-3.076, 3.552, 2.83], [-6.152, -1.776, 2.83], [-1.538, 6.215, 2.83], [-3.076, -1.776, 2.83], [-4.614, 0.888, 2.83], [-6.152, 3.552, 2.83], [-1.535, 0.89, 4.729], [-3.079, 3.553, 4.724], [-6.152, -1.777, 4.725], [-1.536, 6.214, 4.726], [-3.073, -1.774, 4.725], [-4.61, 0.89, 4.727], [-6.155, 3.555, 4.725], [-6.152, -3.548, 5.36], [-1.54, 4.435, 5.349], [-4.613, -0.89, 5.343], [-6.15, 1.779, 5.345], [-1.534, -0.887, 5.352], [-3.071, 1.781, 5.353], [-4.619, 4.441, 5.349], [-6.149, 1.782, 7.232], [-1.542, 4.432, 7.236], [-4.614, -0.89, 7.228], [-4.625, 4.439, 7.238], [-3.066, 1.784, 7.243], [-1.531, -0.889, 7.245], [-6.148, -3.544, 7.26], [-6.157, 0.001, 7.843], [-3.081, 0.006, 7.85], [-3.085, 5.313, 7.863], [-4.608, 2.663, 7.872], [-7.678, 2.67, 7.878], [-4.611, -2.656, 7.889], [-1.531, 2.668, 7.91], [-6.164, 0.005, 9.712], [-3.082, -0.003, 9.73], [-3.1, 5.31, 9.746], [-4.601, 2.653, 9.765], [-7.678, 2.665, 9.79], [-1.528, 2.677, 9.833], [-4.61, -2.648, 9.825], [-1.547, -0.903, 10.311], [-4.64, -0.834, 10.377], [-6.13, 1.748, 10.386], [-3.069, 1.762, 10.448], [-4.61, 4.411, 10.444], [-1.547, 4.483, 10.458], [-6.135, -3.552, 10.484], [-1.548, -0.906, 12.127], [-5.652, 1.79, 12.762], [-5.152, -0.926, 12.788], [-3.632, 3.49, 12.87], [-1.019, 2.683, 12.955], [-4.634, -3.567, 12.979], [-3.058, 0.871, 12.998], [-1.595, 5.3, 13.03], [-2.779, -1.828, 13.109], [-0.322, 0.012, 13.122], [-5.404, 0.421, 15.08], [-3.297, 2.244, 15.152], [-5.948, 3.058, 15.168], [-1.348, 3.92, 15.177], [-4.846, -2.209, 15.179], [-3.85, 4.848, 15.207], [-2.872, -0.48, 15.206], [-1.773, 6.659, 15.215], [-0.789, 1.318, 15.234], [-6.17, -1.8, 17.376], [-1.553, -0.911, 17.389], [-4.626, 2.639, 17.37], [-2.094, 1.813, 17.388], [-3.622, -2.622, 17.386], [-6.67, 0.919, 17.363], [-5.629, -4.526, 17.391], [-2.56, 4.359, 17.387], [-4.126, -0.077, 17.358], [-1.101, 2.658, 19.568], [-2.638, -1.779, 19.583], [-5.718, 1.775, 19.556], [-3.098, 0.86, 19.573], [-4.629, -3.575, 19.588], [-1.55, 5.306, 19.573], [-0.471, -0.042, 19.585], [-3.548, 3.511, 19.569], [-5.08, -0.932, 19.561], [-0.813, 1.301, 21.776], [-3.823, 4.869, 21.776], [-5.395, 0.422, 21.738], [-2.854, -0.509, 21.817], [-5.937, 3.027, 21.746], [-1.326, 3.926, 21.759], [-4.849, -2.182, 21.749], [-1.781, 6.679, 21.82], [-3.309, 2.246, 21.758]]}, "structure_relaxed_in_r2scan": {"lattice_angstrom": [[-1.538, 7.991, 0.0], [-6.152, -5.327, 0.0], [-0.037, -0.922, 38.52]], "species": ["Si", "Si", "Ta", "Si", "Ta", "Si", "Si", "Si", "Ta", "Ta", "Si", "Si", "Si", "Si", "Si", "Si", "C", "C", "C", "C", "C", "C", "C", "Si", "Si", "Si", "Si", "Si", "Si", "Si", "C", "C", "C", "C", "C", "C", "C", "Si", "Si", "Si", "Si", "Si", "Si", "Si", "C", "C", "C", "C", "C", "C", "C", "Si", "Si", "Si", "Si", "Si", "Si", "Si", "C", "C", "C", "C", "C", "C", "C", "Si", "Si", "Si", "Si", "Si", "Si", "Si", "C", "C", "C", "C", "C", "C", "C", "Si", "Si", "Si", "Si", "Si", "Si", "Si", "C", "C", "C", "C", "C", "C", "C", "Si", "Si", "Si", "Si", "Si", "Si", "Si", "C", "C", "C", "C", "C", "C", "C", "Si", "Si", "Si", "Si", "Si", "Si", "Si", "C", "C", "C", "C", "C", "C", "C", "Si", "Si", "Si", "Si", "Si", "Si", "Si", "C", "C", "C", "C", "C", "C", "C", "Si", "Si", "Si", "Si", "Si", "Si", "Si", "C", "Si", "Si", "Si", "Si", "Ta", "Ta", "Ta", "Si", "Si", "Ta", "Si", "Si", "Si", "Si", "Ta", "Si", "Si", "Ta", "Ta", "Ta", "Ta", "Si", "Si", "Si", "Si", "Si", "Si", "Si", "Si", "Si", "Ta", "Ta", "Ta", "Si", "Si", "Si", "Ta", "Ta", "Ta", "Si", "Si", "Si", "Si", "Si", "Si"], "cartesian_positions_angstrom": [[-5.613, -3.668, -14.596], [-3.614, -1.679, -14.598], [-4.592, 3.589, -14.516], [-4.097, 0.931, -14.453], [-6.172, -0.94, -14.497], [-6.664, 1.717, -14.455], [-2.167, 2.644, -14.401], [-2.45, 5.329, -14.395], [-1.535, -0.008, -14.242], [-4.619, -2.667, -12.513], [-1.052, 2.518, -12.326], [-3.567, 5.47, -12.322], [-5.146, 2.598, -12.237], [-5.608, 0.114, -12.233], [-3.217, -0.339, -12.186], [-6.011, -5.002, -12.174], [-1.542, 2.662, -10.469], [-3.073, 5.331, -10.465], [-4.647, 2.673, -10.394], [-6.113, 0.016, -10.391], [-3.059, -0.01, -10.343], [-0.02, 0.01, -10.323], [-4.627, -2.653, -10.303], [-1.523, 4.448, -9.863], [-3.086, 1.784, -9.824], [-4.631, 4.453, -9.771], [-1.534, -0.89, -9.751], [-6.145, -3.531, -9.727], [-6.161, 1.779, -9.725], [-4.603, -0.903, -9.712], [-1.535, 4.44, -7.931], [-3.074, 1.781, -7.91], [-4.604, 4.438, -7.873], [-1.538, -0.904, -7.867], [-6.166, -3.548, -7.848], [-6.154, 1.778, -7.853], [-4.613, -0.88, -7.838], [-3.066, 3.551, -7.264], [-6.16, -1.769, -7.242], [-1.547, 0.884, -7.247], [-1.539, 6.204, -7.246], [-4.606, 0.897, -7.239], [-6.152, 3.558, -7.239], [-3.075, -1.782, -7.232], [-1.543, 0.884, -5.35], [-3.07, 3.551, -5.359], [-6.157, -1.771, -5.347], [-1.538, 6.21, -5.35], [-3.076, -1.779, -5.342], [-4.609, 0.894, -5.346], [-6.152, 3.554, -5.346], [-6.155, -3.55, -4.727], [-1.539, 4.439, -4.722], [-4.614, -0.886, -4.725], [-6.151, 1.776, -4.726], [-1.539, -0.891, -4.724], [-3.074, 1.778, -4.724], [-4.61, 4.437, -4.725], [-6.152, -3.552, -2.836], [-1.538, 4.44, -2.836], [-4.614, -0.888, -2.836], [-6.152, 1.776, -2.836], [-1.538, -0.888, -2.836], [-3.076, 1.776, -2.836], [-4.614, 4.44, -2.836], [-4.614, -2.664, -2.205], [-6.152, 0.0, -2.205], [-3.076, 0.0, -2.205], [-4.614, 2.664, -2.205], [0.0, 0.0, -2.205], [-1.538, 2.664, -2.205], [-3.076, 5.327, -2.205], [-4.614, -2.664, -0.312], [-6.152, 0.0, -0.312], [-3.076, 0.0, -0.312], [-4.614, 2.664, -0.312], [0.0, 0.0, -0.312], [-1.538, 2.664, -0.312], [-3.076, 5.327, -0.312], [-6.152, -3.552, 0.312], [-1.538, 4.44, 0.312], [-4.614, -0.888, 0.312], [-6.152, 1.776, 0.312], [-1.538, -0.888, 0.312], [-3.076, 1.776, 0.312], [-4.614, 4.44, 0.312], [-6.152, -3.552, 2.199], [-1.538, 4.44, 2.199], [-4.614, -0.888, 2.199], [-6.152, 1.776, 2.199], [-1.538, -0.888, 2.199], [-3.076, 1.776, 2.199], [-4.614, 4.44, 2.199], [-1.538, 0.888, 2.83], [-3.076, 3.552, 2.83], [-6.152, -1.776, 2.83], [-1.538, 6.215, 2.83], [-3.076, -1.776, 2.83], [-4.614, 0.888, 2.83], [-6.152, 3.552, 2.83], [-1.533, 0.893, 4.728], [-3.076, 3.556, 4.723], [-6.15, -1.774, 4.724], [-1.533, 6.217, 4.726], [-3.07, -1.772, 4.722], [-4.607, 0.894, 4.726], [-6.152, 3.557, 4.723], [-6.149, -3.546, 5.357], [-1.537, 4.438, 5.349], [-4.609, -0.886, 5.339], [-6.146, 1.783, 5.345], [-1.531, -0.884, 5.35], [-3.068, 1.785, 5.353], [-4.615, 4.443, 5.344], [-6.14, 1.787, 7.231], [-1.536, 4.439, 7.236], [-4.61, -0.883, 7.22], [-4.616, 4.444, 7.231], [-3.06, 1.791, 7.246], [-1.528, -0.881, 7.24], [-6.146, -3.543, 7.258], [-6.15, 0.007, 7.842], [-3.078, 0.012, 7.847], [-3.079, 5.321, 7.858], [-4.599, 2.674, 7.874], [-7.672, 2.671, 7.875], [-4.606, -2.653, 7.871], [-1.523, 2.676, 7.913], [-6.155, 0.012, 9.71], [-3.077, 0.005, 9.733], [-3.096, 5.317, 9.736], [-4.588, 2.672, 9.768], [-7.668, 2.662, 9.785], [-1.509, 2.686, 9.842], [-4.607, -2.639, 9.8], [-1.542, -0.903, 10.303], [-4.639, -0.834, 10.362], [-6.113, 1.751, 10.371], [-3.049, 1.773, 10.459], [-4.612, 4.435, 10.433], [-1.545, 4.501, 10.474], [-6.119, -3.562, 10.477], [-1.567, -0.941, 12.124], [-5.648, 1.753, 12.741], [-5.218, -0.967, 12.766], [-3.673, 3.48, 12.888], [-1.048, 2.646, 12.964], [-4.667, -3.594, 13.04], [-3.068, 0.833, 13.001], [-1.652, 5.262, 13.059], [-2.811, -1.86, 13.078], [-0.333, -0.055, 13.13], [-5.414, 0.405, 15.132], [-3.332, 2.224, 15.16], [-5.962, 3.018, 15.185], [-1.36, 3.897, 15.189], [-4.883, -2.222, 15.177], [-3.868, 4.82, 15.22], [-2.883, -0.524, 15.21], [-1.8, 6.638, 15.225], [-0.818, 1.288, 15.249], [-6.185, -1.819, 17.409], [-1.572, -0.93, 17.431], [-4.648, 2.613, 17.412], [-2.106, 1.792, 17.424], [-3.629, -2.648, 17.412], [-6.694, 0.895, 17.398], [-5.659, -4.546, 17.417], [-2.584, 4.34, 17.422], [-4.139, -0.096, 17.396], [-1.113, 2.637, 19.616], [-2.663, -1.798, 19.627], [-5.752, 1.755, 19.6], [-3.115, 0.843, 19.604], [-4.646, -3.594, 19.608], [-1.57, 5.286, 19.604], [-0.483, -0.06, 19.626], [-3.57, 3.493, 19.618], [-5.084, -0.955, 19.6], [-0.831, 1.285, 21.823], [-3.853, 4.845, 21.825], [-5.416, 0.401, 21.756], [-2.878, -0.52, 21.876], [-5.962, 3.003, 21.806], [-1.342, 3.9, 21.804], [-4.878, -2.199, 21.81], [-1.806, 6.648, 21.875], [-3.338, 2.229, 21.8]]}}, {"contact_face": "(0001)", "contact_strains_percent": [-1.7, -1.7], "area_angstrom2": 57.4, "formula": "C64Si105Ta21", "electron_barrier_eV": 1.69, "hole_barrier_eV": 1.44, "interface_energy_J_per_m2": 2.64, "rough_electron_barrier_at_the_opposite_face_eV": 1.02, "k_mesh": [4, 4, 1], "largest_force_eV_per_angstrom": 0.137, "relaxation_settled": true, "thickest_mixed_layer_angstrom": 0.0, "contact_atoms": 63, "contact_atoms_over_3.6_angstrom_from_the_semiconductors": 43, "structure_from_the_learned_potential": {"lattice_angstrom": [[-1.538, -7.991, 0.0], [6.152, -5.327, 0.0], [-1.539, -0.017, 38.532]], "species": ["Si", "Si", "Si", "Ta", "Ta", "Si", "Si", "Si", "Ta", "Ta", "Si", "Si", "Si", "Si", "Si", "Si", "Ta", "Ta", "C", "C", "C", "C", "C", "C", "C", "Si", "Si", "Si", "Si", "Si", "Si", "Si", "C", "C", "C", "C", "C", "C", "C", "Si", "Si", "Si", "Si", "Si", "Si", "Si", "C", "C", "C", "C", "C", "C", "C", "Si", "Si", "Si", "Si", "Si", "Si", "Si", "C", "C", "C", "C", "C", "C", "C", "Si", "Si", "Si", "Si", "Si", "Si", "Si", "C", "C", "C", "C", "C", "C", "C", "Si", "Si", "Si", "Si", "Si", "Si", "Si", "C", "C", "C", "C", "C", "C", "C", "Si", "Si", "Si", "Si", "Si", "Si", "Si", "C", "C", "C", "C", "C", "C", "C", "Si", "Si", "Si", "Si", "Si", "Si", "Si", "C", "C", "C", "C", "C", "C", "C", "Si", "Si", "Si", "Si", "Si", "Si", "Si", "C", "C", "C", "C", "C", "C", "C", "Si", "Si", "Si", "Si", "Si", "Si", "Si", "C", "Si", "Si", "Si", "Si", "Ta", "Ta", "Ta", "Si", "Si", "Ta", "Si", "Si", "Si", "Si", "Ta", "Si", "Si", "Ta", "Ta", "Ta", "Ta", "Si", "Si", "Si", "Si", "Si", "Si", "Si", "Si", "Si", "Ta", "Ta", "Ta", "Si", "Si", "Si", "Si", "Si", "Si", "Ta", "Ta", "Ta", "Si", "Si", "Si"], "cartesian_positions_angstrom": [[1.326, -10.145, -14.646], [0.215, -3.169, -14.646], [3.329, -12.064, -14.594], [-0.76, -8.443, -14.577], [2.294, -4.879, -14.579], [4.353, -6.588, -14.572], [-0.287, -5.72, -14.522], [1.839, -7.591, -14.504], [3.84, -9.324, -14.505], [1.535, -2.655, -12.548], [3.547, -4.526, -12.358], [0.687, -8.045, -12.343], [5.17, -8.615, -12.338], [5.691, -6.139, -12.345], [2.504, -10.055, -12.324], [0.834, -5.231, -12.329], [4.637, -11.593, -12.297], [3.053, -7.056, -12.214], [6.128, -5.33, -10.449], [3.104, -10.623, -10.438], [3.11, -5.341, -10.431], [4.564, -8.035, -10.43], [-0.003, -5.37, -10.409], [1.552, -7.933, -10.404], [1.535, -2.668, -10.321], [0.0, -8.884, -9.804], [3.069, -3.547, -9.795], [0.006, -3.562, -9.787], [4.622, -6.231, -9.767], [3.06, -8.884, -9.75], [1.54, -6.197, -9.749], [4.612, -11.55, -9.707], [0.002, -8.864, -7.894], [3.09, -3.562, -7.892], [-0.016, -3.56, -7.886], [4.618, -6.23, -7.883], [3.066, -8.883, -7.868], [1.544, -6.204, -7.866], [4.608, -11.548, -7.848], [0.008, -1.781, -7.251], [1.53, -9.772, -7.249], [1.539, -4.43, -7.246], [3.076, -7.106, -7.236], [4.606, -4.453, -7.235], [0.009, -7.106, -7.235], [4.609, -9.762, -7.231], [1.538, -4.436, -5.354], [0.003, -1.777, -5.356], [4.613, -4.444, -5.348], [1.536, -9.769, -5.355], [0.002, -7.102, -5.348], [4.612, -9.768, -5.345], [3.077, -7.104, -5.349], [3.075, -3.552, -4.722], [0.0, -8.88, -4.723], [4.613, -11.545, -4.721], [3.073, -8.881, -4.722], [1.539, -6.213, -4.722], [0.001, -3.552, -4.722], [4.616, -6.219, -4.721], [3.076, -3.552, -2.836], [0.0, -8.879, -2.836], [4.614, -11.543, -2.836], [3.076, -8.879, -2.836], [1.538, -6.215, -2.836], [0.0, -3.552, -2.836], [4.614, -6.215, -2.836], [3.076, -10.655, -2.205], [1.538, -7.991, -2.205], [0.0, -5.327, -2.205], [4.614, -7.991, -2.205], [3.076, -5.327, -2.205], [1.538, -2.664, -2.205], [0.0, 0.0, -2.205], [3.076, -10.655, -0.312], [1.538, -7.991, -0.312], [0.0, -5.327, -0.312], [4.614, -7.991, -0.312], [3.076, -5.327, -0.312], [1.538, -2.664, -0.312], [0.0, 0.0, -0.312], [3.076, -3.552, 0.312], [0.0, -8.879, 0.312], [4.614, -11.543, 0.312], [3.076, -8.879, 0.312], [1.538, -6.215, 0.312], [0.0, -3.552, 0.312], [4.614, -6.215, 0.312], [3.076, -3.552, 2.199], [0.0, -8.879, 2.199], [4.614, -11.543, 2.199], [3.076, -8.879, 2.199], [1.538, -6.215, 2.199], [0.0, -3.552, 2.199], [4.614, -6.215, 2.199], [1.538, -4.44, 2.83], [0.0, -1.776, 2.83], [4.614, -4.44, 2.83], [1.538, -9.767, 2.83], [0.0, -7.103, 2.83], [4.614, -9.767, 2.83], [3.076, -7.103, 2.83], [1.542, -4.438, 4.724], [-0.001, -1.777, 4.726], [4.618, -4.436, 4.725], [1.536, -9.766, 4.725], [-0.002, -7.101, 4.729], [4.616, -9.768, 4.725], [3.074, -7.101, 4.727], [3.081, -3.55, 5.349], [-0.004, -8.878, 5.352], [4.615, -11.54, 5.36], [3.076, -8.881, 5.342], [1.535, -6.211, 5.352], [0.003, -3.556, 5.348], [4.613, -6.212, 5.345], [4.612, -6.21, 7.232], [0.007, -3.558, 7.236], [3.077, -8.882, 7.228], [3.088, -3.552, 7.239], [1.53, -6.208, 7.243], [-0.005, -8.879, 7.246], [4.613, -11.536, 7.259], [4.62, -7.991, 7.841], [1.544, -7.986, 7.852], [1.548, -2.676, 7.866], [3.071, -5.328, 7.872], [6.141, -5.321, 7.878], [3.076, -10.648, 7.886], [-0.004, -5.322, 7.908], [4.623, -7.987, 9.71], [1.54, -7.995, 9.734], [1.561, -2.678, 9.75], [3.061, -5.338, 9.766], [6.137, -5.326, 9.792], [-0.011, -5.312, 9.828], [3.071, -10.64, 9.82], [0.006, -8.892, 10.319], [3.1, -8.828, 10.374], [4.591, -6.246, 10.388], [1.528, -6.227, 10.448], [3.072, -3.579, 10.444], [0.006, -3.508, 10.454], [4.596, -11.541, 10.478], [0.001, -8.887, 12.142], [4.091, -6.188, 12.759], [3.594, -8.912, 12.777], [2.066, -4.485, 12.862], [-0.526, -5.311, 12.934], [3.074, -11.552, 12.974], [1.505, -7.106, 12.995], [0.033, -2.687, 13.02], [-1.246, -7.971, 13.118], [1.245, -9.81, 13.113], [3.846, -7.562, 15.07], [1.847, -5.758, 15.145], [-0.318, -4.042, 15.163], [4.276, -4.906, 15.163], [3.405, -10.217, 15.174], [2.283, -3.138, 15.205], [1.23, -8.446, 15.202], [0.301, -1.341, 15.208], [-0.761, -6.664, 15.228], [0.762, -4.904, 17.364], [2.3, -9.342, 17.369], [5.38, -5.783, 17.37], [3.324, -4.078, 17.381], [4.841, -8.498, 17.345], [0.245, -7.626, 17.397], [1.287, -2.177, 17.391], [2.836, -6.628, 17.34], [4.351, -11.043, 17.39], [0.976, -9.737, 19.565], [4.049, -6.191, 19.556], [-0.566, -5.31, 19.575], [3.069, -11.56, 19.574], [-0.008, -2.682, 19.566], [1.538, -7.118, 19.57], [2.087, -4.5, 19.562], [3.63, -8.941, 19.564], [-0.984, -8.037, 19.577], [-0.314, -4.034, 21.752], [1.232, -8.477, 21.78], [4.305, -4.928, 21.76], [2.312, -3.128, 21.743], [3.836, -7.561, 21.747], [-0.769, -6.678, 21.798], [3.378, -10.201, 21.784], [0.312, -1.325, 21.752], [1.85, -5.764, 21.765]]}, "structure_relaxed_in_r2scan": {"lattice_angstrom": [[-1.538, -7.991, 0.0], [6.152, -5.327, 0.0], [-1.525, -0.044, 38.592]], "species": ["Si", "Si", "Si", "Ta", "Ta", "Si", "Si", "Si", "Ta", "Ta", "Si", "Si", "Si", "Si", "Si", "Si", "Ta", "Ta", "C", "C", "C", "C", "C", "C", "C", "Si", "Si", "Si", "Si", "Si", "Si", "Si", "C", "C", "C", "C", "C", "C", "C", "Si", "Si", "Si", "Si", "Si", "Si", "Si", "C", "C", "C", "C", "C", "C", "C", "Si", "Si", "Si", "Si", "Si", "Si", "Si", "C", "C", "C", "C", "C", "C", "C", "Si", "Si", "Si", "Si", "Si", "Si", "Si", "C", "C", "C", "C", "C", "C", "C", "Si", "Si", "Si", "Si", "Si", "Si", "Si", "C", "C", "C", "C", "C", "C", "C", "Si", "Si", "Si", "Si", "Si", "Si", "Si", "C", "C", "C", "C", "C", "C", "C", "Si", "Si", "Si", "Si", "Si", "Si", "Si", "C", "C", "C", "C", "C", "C", "C", "Si", "Si", "Si", "Si", "Si", "Si", "Si", "C", "C", "C", "C", "C", "C", "C", "Si", "Si", "Si", "Si", "Si", "Si", "Si", "C", "Si", "Si", "Si", "Si", "Ta", "Ta", "Ta", "Si", "Si", "Ta", "Si", "Si", "Si", "Si", "Ta", "Si", "Si", "Ta", "Ta", "Ta", "Ta", "Si", "Si", "Si", "Si", "Si", "Si", "Si", "Si", "Si", "Ta", "Ta", "Ta", "Si", "Si", "Si", "Si", "Si", "Si", "Ta", "Ta", "Ta", "Si", "Si", "Si"], "cartesian_positions_angstrom": [[1.283, -10.14, -14.67], [0.251, -3.165, -14.672], [3.328, -12.044, -14.606], [-0.764, -8.423, -14.643], [2.29, -4.884, -14.624], [4.352, -6.592, -14.586], [-0.287, -5.717, -14.543], [1.822, -7.59, -14.534], [3.843, -9.316, -14.504], [1.536, -2.663, -12.557], [3.531, -4.513, -12.38], [0.66, -8.028, -12.345], [5.177, -8.619, -12.349], [5.736, -6.151, -12.377], [2.499, -10.016, -12.343], [0.857, -5.28, -12.329], [4.64, -11.587, -12.259], [3.032, -7.066, -12.207], [6.14, -5.322, -10.442], [3.108, -10.631, -10.435], [3.11, -5.35, -10.43], [4.572, -8.044, -10.439], [-0.013, -5.376, -10.407], [1.555, -7.938, -10.392], [1.534, -2.674, -10.308], [0.005, -8.892, -9.798], [3.065, -3.55, -9.803], [0.01, -3.563, -9.783], [4.627, -6.228, -9.777], [3.07, -8.889, -9.752], [1.536, -6.205, -9.75], [4.614, -11.549, -9.689], [0.004, -8.861, -7.886], [3.093, -3.561, -7.89], [-0.018, -3.56, -7.881], [4.619, -6.23, -7.887], [3.066, -8.881, -7.87], [1.544, -6.199, -7.866], [4.608, -11.547, -7.84], [0.009, -1.779, -7.254], [1.532, -9.772, -7.251], [1.54, -4.429, -7.249], [3.075, -7.104, -7.243], [4.605, -4.451, -7.236], [0.011, -7.104, -7.232], [4.607, -9.76, -7.229], [1.538, -4.434, -5.353], [0.002, -1.775, -5.356], [4.613, -4.445, -5.346], [1.536, -9.769, -5.354], [0.003, -7.1, -5.344], [4.611, -9.767, -5.342], [3.077, -7.103, -5.351], [3.075, -3.552, -4.722], [0.001, -8.88, -4.724], [4.613, -11.544, -4.72], [3.072, -8.879, -4.722], [1.54, -6.211, -4.723], [0.0, -3.55, -4.723], [4.615, -6.218, -4.722], [3.076, -3.552, -2.836], [0.0, -8.879, -2.836], [4.614, -11.543, -2.836], [3.076, -8.879, -2.836], [1.538, -6.215, -2.836], [0.0, -3.552, -2.836], [4.614, -6.215, -2.836], [3.076, -10.655, -2.205], [1.538, -7.991, -2.205], [0.0, -5.327, -2.205], [4.614, -7.991, -2.205], [3.076, -5.327, -2.205], [1.538, -2.664, -2.205], [0.0, 0.0, -2.205], [3.076, -10.655, -0.312], [1.538, -7.991, -0.312], [0.0, -5.327, -0.312], [4.614, -7.991, -0.312], [3.076, -5.327, -0.312], [1.538, -2.664, -0.312], [0.0, 0.0, -0.312], [3.076, -3.552, 0.312], [0.0, -8.879, 0.312], [4.614, -11.543, 0.312], [3.076, -8.879, 0.312], [1.538, -6.215, 0.312], [0.0, -3.552, 0.312], [4.614, -6.215, 0.312], [3.076, -3.552, 2.199], [0.0, -8.879, 2.199], [4.614, -11.543, 2.199], [3.076, -8.879, 2.199], [1.538, -6.215, 2.199], [0.0, -3.552, 2.199], [4.614, -6.215, 2.199], [1.538, -4.44, 2.83], [0.0, -1.776, 2.83], [4.614, -4.44, 2.83], [1.538, -9.767, 2.83], [0.0, -7.103, 2.83], [4.614, -9.767, 2.83], [3.076, -7.103, 2.83], [1.538, -4.436, 4.719], [-0.004, -1.773, 4.722], [4.615, -4.433, 4.719], [1.532, -9.763, 4.72], [-0.004, -7.098, 4.725], [4.613, -9.766, 4.721], [3.072, -7.098, 4.724], [3.077, -3.548, 5.345], [-0.007, -8.874, 5.351], [4.612, -11.537, 5.358], [3.072, -8.879, 5.341], [1.532, -6.208, 5.353], [0.001, -3.551, 5.348], [4.611, -6.206, 5.346], [4.605, -6.2, 7.228], [0.002, -3.549, 7.229], [3.073, -8.876, 7.22], [3.078, -3.546, 7.228], [1.523, -6.203, 7.242], [-0.01, -8.87, 7.24], [4.609, -11.532, 7.256], [4.614, -7.982, 7.837], [1.541, -7.981, 7.854], [1.543, -2.667, 7.86], [3.06, -5.318, 7.87], [6.137, -5.317, 7.882], [3.068, -10.646, 7.875], [-0.011, -5.311, 7.908], [4.62, -7.978, 9.697], [1.542, -7.993, 9.741], [1.56, -2.668, 9.736], [3.046, -5.321, 9.756], [6.13, -5.326, 9.799], [-0.021, -5.299, 9.826], [3.071, -10.638, 9.804], [0.005, -8.894, 10.323], [3.113, -8.831, 10.365], [4.563, -6.242, 10.366], [1.512, -6.221, 10.463], [3.069, -3.565, 10.433], [0.007, -3.484, 10.469], [4.597, -11.541, 10.474], [0.01, -8.926, 12.155], [4.085, -6.244, 12.72], [3.674, -8.949, 12.747], [2.075, -4.503, 12.856], [-0.504, -5.348, 12.908], [3.095, -11.583, 13.054], [1.473, -7.121, 13.022], [0.105, -2.734, 13.056], [-1.265, -8.039, 13.112], [1.281, -9.828, 13.094], [3.853, -7.588, 15.09], [1.862, -5.783, 15.155], [-0.31, -4.068, 15.176], [4.283, -4.955, 15.183], [3.427, -10.222, 15.178], [2.306, -3.159, 15.215], [1.231, -8.479, 15.215], [0.319, -1.371, 15.222], [-0.752, -6.698, 15.224], [0.78, -4.925, 17.382], [2.313, -9.373, 17.387], [5.394, -5.803, 17.395], [3.349, -4.095, 17.378], [4.871, -8.515, 17.346], [0.269, -7.657, 17.396], [1.294, -2.19, 17.396], [2.828, -6.66, 17.343], [4.36, -11.081, 17.382], [0.994, -9.757, 19.602], [4.06, -6.211, 19.59], [-0.548, -5.329, 19.6], [3.088, -11.584, 19.594], [0.008, -2.708, 19.585], [1.543, -7.136, 19.596], [2.099, -4.528, 19.593], [3.64, -8.963, 19.599], [-0.972, -8.069, 19.607], [-0.316, -4.054, 21.786], [1.246, -8.494, 21.824], [4.3, -4.942, 21.787], [2.321, -3.154, 21.773], [3.846, -7.579, 21.779], [-0.758, -6.698, 21.808], [3.384, -10.228, 21.82], [0.339, -1.353, 21.783], [1.866, -5.796, 21.802]]}}, {"contact_face": "(0001)", "contact_strains_percent": [-3.5, -3.5], "area_angstrom2": 73.7, "formula": "C82Si136Ta26", "electron_barrier_eV": 1.48, "hole_barrier_eV": 1.66, "interface_energy_J_per_m2": 2.69, "rough_electron_barrier_at_the_opposite_face_eV": 1.85, "k_mesh": [4, 4, 1], "largest_force_eV_per_angstrom": 0.098, "relaxation_settled": true, "thickest_mixed_layer_angstrom": 0.0, "contact_atoms": 81, "contact_atoms_over_3.6_angstrom_from_the_semiconductors": 58, "structure_from_the_learned_potential": {"lattice_angstrom": [[9.227, 0.0, 0.0], [-4.614, 7.991, 0.0], [-2.357, 0.272, 38.528]], "species": ["Si", "Si", "Si", "Si", "Si", "Si", "Si", "Si", "Ta", "Ta", "Ta", "Ta", "Ta", "Ta", "Si", "Si", "Si", "Si", "Si", "Si", "Si", "C", "C", "C", "C", "C", "C", "C", "C", "C", "Si", "Si", "Si", "Si", "Si", "Si", "Si", "Si", "Si", "C", "C", "C", "C", "C", "C", "C", "C", "C", "Si", "Si", "Si", "Si", "Si", "Si", "Si", "Si", "Si", "C", "C", "C", "C", "C", "C", "C", "C", "C", "Si", "Si", "Si", "Si", "Si", "Si", "Si", "Si", "Si", "C", "C", "C", "C", "C", "C", "C", "C", "C", "Si", "Si", "Si", "Si", "Si", "Si", "Si", "Si", "Si", "C", "C", "C", "C", "C", "C", "C", "C", "C", "Si", "Si", "Si", "Si", "Si", "Si", "Si", "Si", "Si", "C", "C", "C", "C", "C", "C", "C", "C", "C", "Si", "Si", "Si", "Si", "Si", "Si", "Si", "Si", "Si", "C", "C", "C", "C", "C", "C", "C", "C", "C", "Si", "Si", "Si", "Si", "Si", "Si", "Si", "Si", "Si", "C", "C", "C", "C", "C", "C", "C", "C", "C", "Si", "Si", "Si", "Si", "Si", "Si", "Si", "Si", "Si", "C", "C", "C", "C", "C", "C", "C", "C", "C", "Si", "Si", "Si", "Si", "Si", "Si", "Si", "Si", "Si", "C", "Ta", "Si", "Si", "Si", "Si", "Si", "Si", "Ta", "Ta", "Ta", "Si", "Si", "Si", "Ta", "Si", "Si", "Si", "Ta", "Si", "Si", "Ta", "Ta", "Si", "Si", "Si", "Si", "Si", "Si", "Ta", "Ta", "Ta", "Ta", "Si", "Si", "Si", "Si", "Ta", "Ta", "Ta", "Ta", "Si", "Si", "Si", "Si", "Si", "Si", "Si", "Si", "Si", "Si", "Si", "Si", "Ta", "Ta", "Ta", "Ta", "Si", "Si", "Si", "Si"], "cartesian_positions_angstrom": [[-1.099, 1.968, -14.712], [1.076, 3.368, -14.693], [5.735, 3.277, -14.593], [3.481, 2.05, -14.586], [3.482, 7.272, -14.48], [1.106, 6.045, -14.471], [-1.149, 7.255, -14.41], [-3.488, 6.067, -14.407], [-1.21, 4.642, -14.443], [5.732, 0.682, -14.456], [1.182, 0.69, -14.432], [3.477, 4.642, -14.441], [7.248, 2.597, -12.517], [1.982, 2.737, -12.5], [3.149, 0.442, -12.374], [6.084, 4.887, -12.37], [4.625, 2.664, -12.238], [0.213, 4.789, -12.241], [-0.244, 0.506, -12.241], [1.996, 7.879, -12.203], [2.59, 5.461, -12.191], [-1.504, 7.987, -10.484], [6.121, 5.331, -10.482], [0.009, 0.028, -10.404], [-0.018, 5.287, -10.403], [7.672, 2.66, -10.352], [4.607, 2.654, -10.322], [1.563, 7.982, -10.352], [3.044, 5.342, -10.338], [1.55, 2.659, -10.335], [-3.07, 7.112, -9.875], [0.013, 7.074, -9.834], [-1.566, 4.423, -9.793], [4.59, 4.446, -9.78], [-0.003, 1.812, -9.759], [3.067, 1.766, -9.746], [6.16, 1.771, -9.735], [1.526, 4.414, -9.72], [3.099, 7.112, -9.725], [-3.069, 7.102, -7.942], [0.0, 7.095, -7.915], [4.613, 4.443, -7.885], [-1.553, 4.446, -7.888], [3.079, 1.759, -7.861], [-0.004, 1.776, -7.86], [6.149, 1.767, -7.848], [3.087, 7.109, -7.851], [1.531, 4.439, -7.844], [-1.54, 6.218, -7.27], [1.533, 0.879, -7.254], [4.627, 6.217, -7.254], [6.147, 3.55, -7.244], [3.076, 3.546, -7.24], [4.615, 0.872, -7.242], [1.537, 6.218, -7.243], [-0.012, 3.553, -7.237], [7.693, 0.892, -7.225], [1.538, 6.218, -5.348], [4.614, 0.881, -5.347], [3.078, 3.55, -5.346], [4.621, 6.215, -5.356], [7.69, 0.888, -5.336], [6.15, 3.552, -5.348], [-1.539, 6.218, -5.363], [1.537, 0.882, -5.354], [-0.005, 3.552, -5.344], [3.079, 7.102, -4.726], [6.15, 1.774, -4.724], [4.615, 4.44, -4.725], [-3.073, 7.102, -4.726], [0.001, 1.775, -4.724], [-1.541, 4.442, -4.727], [-0.002, 7.1, -4.725], [3.076, 1.771, -4.728], [1.537, 4.44, -4.727], [3.076, 7.103, -2.836], [6.152, 1.776, -2.836], [4.614, 4.44, -2.836], [-3.076, 7.103, -2.836], [0.0, 1.776, -2.836], [-1.538, 4.44, -2.836], [0.0, 7.103, -2.836], [3.076, 1.776, -2.836], [1.538, 4.44, -2.836], [0.0, 0.0, -2.205], [7.69, 2.664, -2.205], [6.152, 5.327, -2.205], [-1.538, 7.991, -2.205], [1.538, 2.664, -2.205], [0.0, 5.327, -2.205], [1.538, 7.991, -2.205], [4.614, 2.664, -2.205], [3.076, 5.327, -2.205], [0.0, 0.0, -0.312], [7.69, 2.664, -0.312], [6.152, 5.327, -0.312], [-1.538, 7.991, -0.312], [1.538, 2.664, -0.312], [0.0, 5.327, -0.312], [1.538, 7.991, -0.312], [4.614, 2.664, -0.312], [3.076, 5.327, -0.312], [3.076, 7.103, 0.312], [6.152, 1.776, 0.312], [4.614, 4.44, 0.312], [-3.076, 7.103, 0.312], [0.0, 1.776, 0.312], [-1.538, 4.44, 0.312], [0.0, 7.103, 0.312], [3.076, 1.776, 0.312], [1.538, 4.44, 0.312], [3.076, 7.103, 2.199], [6.152, 1.776, 2.199], [4.614, 4.44, 2.199], [-3.076, 7.103, 2.199], [0.0, 1.776, 2.199], [-1.538, 4.44, 2.199], [0.0, 7.103, 2.199], [3.076, 1.776, 2.199], [1.538, 4.44, 2.199], [1.538, 6.215, 2.83], [4.614, 0.888, 2.83], [3.076, 3.552, 2.83], [4.614, 6.215, 2.83], [7.69, 0.888, 2.83], [6.152, 3.552, 2.83], [-1.538, 6.215, 2.83], [1.538, 0.888, 2.83], [0.0, 3.552, 2.83], [1.54, 6.219, 4.725], [4.615, 0.888, 4.727], [3.079, 3.554, 4.725], [4.614, 6.215, 4.729], [7.687, 0.893, 4.729], [6.152, 3.553, 4.726], [-1.54, 6.217, 4.728], [1.54, 0.891, 4.732], [-0.0, 3.55, 4.726], [3.08, 7.11, 5.35], [6.146, 1.781, 5.352], [4.617, 4.437, 5.352], [-3.08, 7.106, 5.357], [-0.002, 1.774, 5.355], [-1.538, 4.439, 5.348], [-0.0, 7.101, 5.349], [3.083, 1.781, 5.349], [1.538, 4.441, 5.338], [1.54, 4.44, 7.221], [3.082, 7.115, 7.238], [-1.538, 4.434, 7.238], [-0.001, 7.094, 7.24], [-3.083, 7.108, 7.249], [-0.002, 1.772, 7.247], [3.089, 1.786, 7.245], [4.62, 4.437, 7.251], [6.139, 1.786, 7.252], [3.076, 5.337, 7.847], [1.539, 2.666, 7.851], [-1.542, 7.996, 7.857], [1.539, 7.995, 7.858], [0.001, 5.309, 7.862], [-3.067, 5.332, 7.878], [7.686, 2.66, 7.874], [4.614, 2.675, 7.903], [4.612, 7.996, 7.918], [3.08, 5.346, 9.715], [1.542, 2.667, 9.729], [-1.533, 7.997, 9.733], [1.518, 7.991, 9.736], [-3.063, 5.332, 9.767], [0.006, 5.289, 9.774], [7.678, 2.651, 9.766], [4.61, 8.002, 9.844], [4.605, 2.68, 9.924], [-0.009, 7.078, 10.306], [1.585, 4.431, 10.37], [3.026, 1.759, 10.392], [4.605, 4.525, 10.413], [6.173, 1.742, 10.422], [-1.543, 4.41, 10.436], [3.043, 7.095, 10.453], [0.009, 1.813, 10.464], [-3.056, 7.104, 10.468], [-0.034, 6.956, 12.118], [4.552, 2.957, 12.698], [2.176, 4.239, 12.729], [2.217, 1.596, 12.772], [4.608, 5.655, 12.807], [-2.335, 4.281, 12.819], [6.86, 1.589, 12.833], [-0.122, 0.226, 12.974], [-0.076, 2.861, 12.978], [2.232, 6.917, 13.0], [-2.358, 6.947, 13.026], [0.033, 5.414, 13.098], [4.426, 0.466, 13.111], [3.363, 2.335, 15.066], [3.38, 4.936, 15.061], [5.722, 3.565, 15.079], [1.142, 3.55, 15.145], [-3.595, 6.28, 15.143], [1.106, 0.94, 15.16], [-1.284, 2.304, 15.16], [3.442, 7.574, 15.163], [5.717, 0.957, 15.174], [-1.254, 4.923, 15.184], [1.054, 6.296, 15.191], [-1.188, 7.574, 15.205], [-1.262, 3.566, 17.375], [-3.572, 7.563, 17.365], [3.354, 3.584, 17.333], [1.042, 7.576, 17.386], [1.088, 4.932, 17.361], [3.399, 0.951, 17.357], [5.7, 4.935, 17.35], [8.013, 0.934, 17.36], [3.445, 6.281, 17.349], [5.744, 2.318, 17.37], [-1.172, 6.292, 17.394], [1.14, 2.305, 17.366], [2.246, 6.933, 19.584], [4.546, 2.936, 19.585], [-2.374, 6.932, 19.587], [-0.061, 2.939, 19.587], [-0.05, 5.662, 19.574], [2.236, 1.661, 19.577], [4.55, 5.659, 19.581], [6.855, 1.663, 19.551], [2.253, 4.212, 19.575], [4.534, 0.214, 19.569], [-2.373, 4.214, 19.55], [-0.064, 0.214, 19.586], [1.043, 6.28, 21.822], [3.347, 2.28, 21.786], [-3.58, 6.289, 21.817], [-1.269, 2.275, 21.775], [-1.22, 4.952, 21.751], [1.088, 0.928, 21.81], [3.397, 4.948, 21.808], [5.706, 0.918, 21.746], [1.139, 3.596, 21.794], [-1.171, 7.579, 21.824], [5.754, 3.602, 21.769], [3.45, 7.579, 21.821]]}, "structure_relaxed_in_r2scan": {"lattice_angstrom": [[9.227, 0.0, 0.0], [-4.614, 7.991, 0.0], [-2.372, 0.275, 38.59]], "species": ["Si", "Si", "Si", "Si", "Si", "Si", "Si", "Si", "Ta", "Ta", "Ta", "Ta", "Ta", "Ta", "Si", "Si", "Si", "Si", "Si", "Si", "Si", "C", "C", "C", "C", "C", "C", "C", "C", "C", "Si", "Si", "Si", "Si", "Si", "Si", "Si", "Si", "Si", "C", "C", "C", "C", "C", "C", "C", "C", "C", "Si", "Si", "Si", "Si", "Si", "Si", "Si", "Si", "Si", "C", "C", "C", "C", "C", "C", "C", "C", "C", "Si", "Si", "Si", "Si", "Si", "Si", "Si", "Si", "Si", "C", "C", "C", "C", "C", "C", "C", "C", "C", "Si", "Si", "Si", "Si", "Si", "Si", "Si", "Si", "Si", "C", "C", "C", "C", "C", "C", "C", "C", "C", "Si", "Si", "Si", "Si", "Si", "Si", "Si", "Si", "Si", "C", "C", "C", "C", "C", "C", "C", "C", "C", "Si", "Si", "Si", "Si", "Si", "Si", "Si", "Si", "Si", "C", "C", "C", "C", "C", "C", "C", "C", "C", "Si", "Si", "Si", "Si", "Si", "Si", "Si", "Si", "Si", "C", "C", "C", "C", "C", "C", "C", "C", "C", "Si", "Si", "Si", "Si", "Si", "Si", "Si", "Si", "Si", "C", "C", "C", "C", "C", "C", "C", "C", "C", "Si", "Si", "Si", "Si", "Si", "Si", "Si", "Si", "Si", "C", "Ta", "Si", "Si", "Si", "Si", "Si", "Si", "Ta", "Ta", "Ta", "Si", "Si", "Si", "Ta", "Si", "Si", "Si", "Ta", "Si", "Si", "Ta", "Ta", "Si", "Si", "Si", "Si", "Si", "Si", "Ta", "Ta", "Ta", "Ta", "Si", "Si", "Si", "Si", "Ta", "Ta", "Ta", "Ta", "Si", "Si", "Si", "Si", "Si", "Si", "Si", "Si", "Si", "Si", "Si", "Si", "Ta", "Ta", "Ta", "Ta", "Si", "Si", "Si", "Si"], "cartesian_positions_angstrom": [[-1.124, 1.926, -14.711], [1.086, 3.359, -14.701], [5.728, 3.248, -14.57], [3.468, 2.044, -14.567], [3.462, 7.261, -14.44], [1.107, 6.02, -14.424], [-1.15, 7.234, -14.389], [-3.505, 6.05, -14.37], [-1.203, 4.608, -14.436], [5.734, 0.666, -14.482], [1.168, 0.685, -14.422], [3.457, 4.619, -14.462], [7.292, 2.582, -12.52], [1.923, 2.732, -12.511], [3.131, 0.451, -12.355], [6.122, 4.878, -12.338], [4.626, 2.671, -12.253], [0.202, 4.774, -12.203], [-0.228, 0.521, -12.211], [2.003, 7.894, -12.209], [2.586, 5.453, -12.199], [-1.502, 7.997, -10.479], [6.122, 5.336, -10.476], [0.006, 0.033, -10.395], [-0.024, 5.292, -10.388], [7.67, 2.669, -10.341], [4.608, 2.663, -10.33], [1.56, 7.986, -10.364], [3.044, 5.35, -10.35], [1.556, 2.664, -10.327], [-3.07, 7.12, -9.868], [0.012, 7.079, -9.826], [-1.569, 4.424, -9.776], [4.588, 4.453, -9.782], [-0.002, 1.818, -9.751], [3.064, 1.779, -9.744], [6.165, 1.78, -9.736], [1.526, 4.416, -9.719], [3.094, 7.118, -9.721], [-3.066, 7.106, -7.936], [0.001, 7.099, -7.91], [4.612, 4.446, -7.887], [-1.553, 4.448, -7.878], [3.084, 1.76, -7.857], [-0.0, 1.778, -7.855], [6.148, 1.768, -7.849], [3.086, 7.112, -7.85], [1.533, 4.444, -7.843], [-1.538, 6.222, -7.267], [1.538, 0.882, -7.252], [4.628, 6.221, -7.256], [6.147, 3.551, -7.245], [3.076, 3.548, -7.243], [4.616, 0.874, -7.241], [1.537, 6.221, -7.243], [-0.01, 3.555, -7.237], [7.694, 0.895, -7.227], [1.538, 6.22, -5.347], [4.616, 0.882, -5.345], [3.079, 3.55, -5.348], [4.622, 6.216, -5.355], [7.691, 0.89, -5.337], [6.15, 3.552, -5.349], [-1.537, 6.219, -5.36], [1.538, 0.883, -5.351], [-0.004, 3.554, -5.343], [3.079, 7.104, -4.727], [6.151, 1.775, -4.724], [4.616, 4.44, -4.727], [-3.072, 7.104, -4.727], [0.001, 1.776, -4.725], [-1.54, 4.443, -4.728], [-0.001, 7.103, -4.725], [3.077, 1.772, -4.728], [1.537, 4.441, -4.728], [3.076, 7.103, -2.836], [6.152, 1.776, -2.836], [4.614, 4.44, -2.836], [-3.076, 7.103, -2.836], [0.0, 1.776, -2.836], [-1.538, 4.44, -2.836], [0.0, 7.103, -2.836], [3.076, 1.776, -2.836], [1.538, 4.44, -2.836], [0.0, 0.0, -2.205], [7.69, 2.664, -2.205], [6.152, 5.327, -2.205], [-1.538, 7.991, -2.205], [1.538, 2.664, -2.205], [0.0, 5.327, -2.205], [1.538, 7.991, -2.205], [4.614, 2.664, -2.205], [3.076, 5.327, -2.205], [0.0, 0.0, -0.312], [7.69, 2.664, -0.312], [6.152, 5.327, -0.312], [-1.538, 7.991, -0.312], [1.538, 2.664, -0.312], [0.0, 5.327, -0.312], [1.538, 7.991, -0.312], [4.614, 2.664, -0.312], [3.076, 5.327, -0.312], [3.076, 7.103, 0.312], [6.152, 1.776, 0.312], [4.614, 4.44, 0.312], [-3.076, 7.103, 0.312], [0.0, 1.776, 0.312], [-1.538, 4.44, 0.312], [0.0, 7.103, 0.312], [3.076, 1.776, 0.312], [1.538, 4.44, 0.312], [3.076, 7.103, 2.199], [6.152, 1.776, 2.199], [4.614, 4.44, 2.199], [-3.076, 7.103, 2.199], [0.0, 1.776, 2.199], [-1.538, 4.44, 2.199], [0.0, 7.103, 2.199], [3.076, 1.776, 2.199], [1.538, 4.44, 2.199], [1.538, 6.215, 2.83], [4.614, 0.888, 2.83], [3.076, 3.552, 2.83], [4.614, 6.215, 2.83], [7.69, 0.888, 2.83], [6.152, 3.552, 2.83], [-1.538, 6.215, 2.83], [1.538, 0.888, 2.83], [0.0, 3.552, 2.83], [1.545, 6.22, 4.724], [4.618, 0.888, 4.726], [3.082, 3.554, 4.721], [4.618, 6.218, 4.727], [7.693, 0.895, 4.726], [6.157, 3.553, 4.721], [-1.539, 6.217, 4.728], [1.543, 0.891, 4.732], [0.004, 3.551, 4.725], [3.084, 7.114, 5.348], [6.152, 1.781, 5.346], [4.622, 4.439, 5.341], [-3.077, 7.107, 5.36], [0.004, 1.776, 5.358], [-1.533, 4.44, 5.347], [0.002, 7.099, 5.346], [3.085, 1.782, 5.346], [1.542, 4.443, 5.338], [1.55, 4.445, 7.22], [3.088, 7.124, 7.233], [-1.531, 4.436, 7.238], [0.002, 7.096, 7.235], [-3.078, 7.111, 7.256], [0.006, 1.776, 7.254], [3.092, 1.786, 7.241], [4.63, 4.442, 7.231], [6.151, 1.783, 7.242], [3.092, 5.348, 7.829], [1.548, 2.671, 7.855], [-1.534, 7.999, 7.862], [1.54, 7.994, 7.855], [0.01, 5.311, 7.862], [-3.062, 5.331, 7.874], [7.693, 2.661, 7.874], [4.624, 2.679, 7.874], [4.618, 8.0, 7.931], [3.11, 5.366, 9.682], [1.563, 2.679, 9.737], [-1.518, 8.008, 9.741], [1.519, 7.993, 9.732], [-3.047, 5.33, 9.762], [0.026, 5.288, 9.776], [7.689, 2.65, 9.771], [4.621, 8.005, 9.867], [4.631, 2.695, 9.863], [-0.002, 7.082, 10.319], [1.638, 4.451, 10.337], [3.065, 1.78, 10.375], [4.612, 4.531, 10.39], [6.178, 1.742, 10.413], [-1.531, 4.408, 10.42], [3.037, 7.098, 10.469], [0.033, 1.822, 10.492], [-3.028, 7.103, 10.49], [-0.051, 6.935, 12.136], [4.501, 2.95, 12.712], [2.144, 4.191, 12.67], [2.148, 1.558, 12.735], [4.601, 5.673, 12.788], [-2.36, 4.252, 12.817], [6.848, 1.565, 12.798], [-0.166, 0.204, 13.035], [-0.115, 2.834, 13.061], [2.186, 6.903, 13.066], [-2.366, 6.927, 13.073], [0.017, 5.378, 13.097], [4.378, 0.464, 13.097], [3.323, 2.3, 15.077], [3.346, 4.922, 15.038], [5.695, 3.549, 15.09], [1.115, 3.537, 15.169], [-3.616, 6.267, 15.181], [1.066, 0.925, 15.212], [-1.313, 2.285, 15.2], [3.413, 7.553, 15.205], [5.703, 0.92, 15.192], [-1.295, 4.92, 15.213], [1.002, 6.265, 15.218], [-1.206, 7.565, 15.224], [-1.282, 3.555, 17.395], [-3.594, 7.547, 17.399], [3.338, 3.573, 17.339], [1.014, 7.552, 17.404], [1.062, 4.911, 17.394], [3.377, 0.946, 17.39], [5.679, 4.911, 17.381], [7.989, 0.912, 17.398], [3.41, 6.243, 17.362], [5.707, 2.295, 17.371], [-1.2, 6.284, 17.414], [1.12, 2.288, 17.391], [2.223, 6.923, 19.608], [4.517, 2.913, 19.605], [-2.397, 6.91, 19.618], [-0.08, 2.933, 19.607], [-0.074, 5.646, 19.604], [2.2, 1.641, 19.617], [4.523, 5.644, 19.63], [6.824, 1.652, 19.588], [2.246, 4.203, 19.617], [4.513, 0.195, 19.598], [-2.392, 4.195, 19.59], [-0.083, 0.195, 19.634], [1.035, 6.277, 21.875], [3.333, 2.267, 21.843], [-3.581, 6.268, 21.871], [-1.276, 2.25, 21.824], [-1.239, 4.935, 21.777], [1.058, 0.901, 21.872], [3.386, 4.943, 21.875], [5.681, 0.903, 21.77], [1.112, 3.58, 21.847], [-1.199, 7.554, 21.874], [5.717, 3.591, 21.821], [3.404, 7.564, 21.872]]}}], "notes_on_the_results": {"notes": ["the chemical potentials given are in the middle of the range that the two crystals allow; the search could add or remove atoms at those, as if from a reservoir, and the interface energy includes what that gained; had the two crystals been their only source, with pure elements left over, the same cells would give about 2.7 J/m², or less if those elements reacted in turn"]}, "run_times": ["structure search with the learned potential PET-MAD, 3 runs (188 to 244 atoms): 1,214 to 1,300 s each on 16 vCPUs (AMD EPYC).", "r²SCAN relaxation in our DFT code, 3 runs (188 to 244 atoms): 150 to 233 s each on 16 vCPUs (AMD EPYC).", "r²SCAN single point in our DFT code (188 atoms): 432 s on 16 vCPUs (AMD EPYC).", "r²SCAN single point in our DFT code, 2 runs (190 to 244 atoms): 137 to 322 s each on 16 vCPUs (AMD EPYC)."]}